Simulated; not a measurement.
{"formula": "AuGaO2", "space_group": "R-3m", "property": "electric field gradients and quadrupole couplings", "method": {"name": "r²SCAN", "program": "dft", "known_error": "These runs use's own PAW data, which differ from the ground state's."}, "notes": ["The gradients are for atoms at rest. Vzz is the tensor's principal value of largest size. A coupling is the size of eQVzz/h, for the isotope's tabulated quadrupole moment Q (Stone, IAEA, INDC(NDS)-0833, 2021).", "Spin–orbit coupling is left out, which can move the gradients at and beside Au. In our tests it moved some heavy elements' by next to nothing, and Bi's in Bi₂Se₃ by over half."], "caution": "The crystal's structure or ground state is in some doubt; see the notes after the results.", "structure": {"cell": {"a": 3.003, "c": 18.48}, "sites": [["Au", "3a", 0, 0, 0], ["Ga", "3b", 0, 0, 0.5], ["O", "6c", 0, 0, 0.1132]], "relaxed_in": "r²SCAN", "starting_structure": "a calculated one from the Open Quantum Materials Database"}, "values": {"sites": {"Au": {"Vzz_1e21_V_per_m2": -17.1, "asymmetry": 0.0, "Vzz_axis": "along c (towards a neighbouring O)", "isotope": "197Au", "quadrupole_coupling_size_MHz": 226, "highest_NQR_line_MHz": 113}, "Ga": {"Vzz_1e21_V_per_m2": 3.86, "asymmetry": 0.0, "isotope": "69Ga", "quadrupole_coupling_size_MHz": 15.9, "highest_NQR_line_MHz": 7.97}, "O": {"Vzz_1e21_V_per_m2": 4.3, "asymmetry": 0.0, "isotope": "17O", "quadrupole_coupling_size_MHz": 2.66, "highest_NQR_line_MHz": 0.798}}}, "ground_state": {"method": "r²SCAN", "program": "dft", "energy_above_hull_meV_per_atom": 3, "magnetic_order": "none"}, "notes_on_the_results": {"notes": ["By Löwdin's projections in the DFT code, Au's d orbitals hold 9.60 electrons, and dxy + dx²−y² − (dxz + dyz)/2 − dz² is +0.30, with z along the axis of Vzz. These counts move charge from anions to cations, so they compare only between sites with like neighbours, and to about 0.03 electron. A positive imbalance makes Vzz more positive, but uneven p orbitals, which aren't counted, often outweigh it.", "The gradient at Au is less sure than the known error says. Those of linear gold(I) were 11 to 38% too small, and those of square-planar gold(III) up to 1.9 mm/s off, most of all where the measured one is near zero.", "The remaining notes are on the crystal's structure and ground state.", "In r²SCAN, a gap as narrow as this crystal's is often half the real one, or less."]}, "run_times": {"this_property": ["r²SCAN single point with electric field gradients (4 atoms, 800 k-points): 16 s on 4 vCPUs (Intel Xeon).", "r²SCAN single point (4 atoms, 800 k-points): 5 s on 4 vCPUs (AMD EPYC).", "Together these used 84 vCPU-seconds."]}}